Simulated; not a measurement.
{"formula": "C19H15N2P", "space_group": "P-1", "property": "orbital make-up of the electronic states", "method": {"name": "r²SCAN+rVV10, with Löwdin's projections of the states", "program": "our DFT code", "known_error": "In our tests on 61 crystals, our DFT code and VASP agreed within 0.05 eV on a centre and 1 point on a share nine times in ten, but another choice of orbitals often changes a share by 10 to 60% of itself, and typically moves a centre by 0.1 eV, or by 0.3 for an early metal's d and 0.7 for a metal's p."}, "notes": ["Our DFT code projects the states on free atoms' orbitals, made orthogonal by Löwdin's method, and our own script averages over energy, so counts and shares are approximate.", "A shell's centre is the mean energy of the middle 80% of its filled states, over all its element's atoms, and its marks are the means around their 10% and 90% points. Its count includes its share of the bonds, so a formally empty shell has one too.", "Energies are from the valence-band top, and states are counted down to −12 eV. A shell may have gaps between its marks, so its centre is a mean and needn't be a level. Weight in a distant band can pull a mark far out, and the centre too.", "The shares of the highest filled and the lowest empty state are means over any states that are degenerate with them. Those within 0.3 eV can differ, since a flatter band nearby can outweigh that state.", "The rest of the states lies in shells that aren't named, such as most elements' outer s, or in no orbital, as between the atoms.", "The remaining notes are on the crystal's structure and ground state.", "In a crystal of molecules, the gap in r²SCAN+rVV10 was typically 35 to 45% narrower than by G₀W₀ in our tests."], "caution": "Some of these results are doubtful; see the notes after them.", "structure": {"cell": {"a": 8.323, "b": 9.417, "c": 10.979, "alpha": 94.49, "beta": 111.46, "gamma": 107.1}, "sites": [["C", "2i", -0.0031, 0.2767, 0.4495], ["C", "2i", 0.0299, 0.181, 0.6494], ["C", "2i", 0.0422, 0.4683, 0.1624], ["C", "2i", 0.0641, 0.8373, 0.487], ["C", "2i", 0.0733, 0.8009, 0.9262], ["C", "2i", 0.1019, 0.6627, 0.9199], ["C", "2i", 0.0984, 0.1911, 0.1493], ["C", "2i", 0.1481, 0.4062, 0.5204], ["C", "2i", 0.1841, 0.3119, 0.7226], ["C", "2i", 0.2126, 0.4601, 0.2382], ["C", "2i", 0.2432, 0.322, 0.232], ["C", "2i", 0.2474, 0.4275, 0.6585], ["C", "2i", 0.2797, 0.3261, 0.8615], ["C", "2i", 0.3924, 0.0271, 0.3425], ["C", "2i", 0.3898, 0.8802, 0.3125], ["C", "2i", 0.4509, 0.0396, 0.8282], ["C", "2i", 0.4519, 0.8933, 0.8002], ["C", "2i", 0.4704, 0.1414, 0.2861], ["C", "2i", 0.4698, 0.8471, 0.2279], ["H", "2i", 0.0118, 0.9053, 0.2977], ["H", "2i", 0.022, 0.5768, 0.1665], ["H", "2i", 0.0754, 0.7351, 0.6574], ["H", "2i", 0.1197, 0.0831, 0.1418], ["H", "2i", 0.1848, 0.9028, 0.9916], ["H", "2i", 0.1823, 0.9385, 0.5442], ["H", "2i", 0.1911, 0.4936, 0.4692], ["H", "2i", 0.235, 0.6563, 0.9796], ["H", "2i", 0.3244, 0.5614, 0.3043], ["H", "2i", 0.3285, 0.7935, 0.3577], ["H", "2i", 0.3359, 0.0543, 0.4124], ["H", "2i", 0.3894, 0.0659, 0.8946], ["H", "2i", 0.3905, 0.8055, 0.8445], ["H", "2i", 0.4606, 0.5668, 0.8314], ["H", "2i", 0.47, 0.7332, 0.2054], ["P", "2i", 0.4738, 0.3297, 0.3411], ["N", "2i", 0.3619, 0.3378, 0.975], ["N", "2i", 0.4003, 0.5549, 0.7301]], "relaxed_in": "r²SCAN+rVV10", "starting_structure": "a measured one from the Crystallography Open Database"}, "values": {"filled_shells": {"C 2p": {"electrons_per_atom": 2.9, "centre_eV": -4.96, "lower_mark_eV": -9.8, "upper_mark_eV": -1.3}, "H 1s": {"electrons_per_atom": 0.7, "centre_eV": -6.11, "lower_mark_eV": -10.2, "upper_mark_eV": -3.3}, "P 3p": {"electrons_per_atom": 2.6, "centre_eV": -3.16, "lower_mark_eV": -8.0, "upper_mark_eV": -0.2}, "N 2p": {"electrons_per_atom": 3.8, "centre_eV": -4.66, "lower_mark_eV": -9.2, "upper_mark_eV": -1.2}}, "shares_within_0.3_eV_of_the_valence_band_top_percent": {"C 2p": 54, "N 2p": 24, "P 3p": 14, "H 1s": 1, "the rest": 6}, "shares_within_0.3_eV_of_the_conduction_band_bottom_percent": {"C 2p": 78, "N 2p": 16, "the rest": 5}, "shares_of_the_highest_filled_state_percent": {"C 2p": 52, "N 2p": 21, "P 3p": 18, "H 1s": 1, "the rest": 8}, "shares_of_the_lowest_empty_state_percent": {"C 2p": 78, "N 2p": 14, "P 3p": 1, "the rest": 7}}, "ground_state": {"method": "r²SCAN+rVV10", "program": "our DFT code", "energy_above_hull_meV_per_atom": 214, "magnetic_order": "none"}, "notes_on_the_results": {"notes": ["What a shell has below the lowest energy that is counted, as in the 2s bands of N, O and F, is left out, so its count can be short. That limit may run through a band here, so the marks and centres of H 1s may depend on it.", "The remaining notes are on the crystal's structure and ground state.", "Its volume ends 6% smaller than in the measured structure from which it began. The calculation leaves out thermal and zero-point expansion."]}, "run_times": {"this_property": ["Our DFT code, r²SCAN+rVV10 single point with density of states (74 atoms, 36 k-points, 336-point k-mesh for the density of states): 5.1 min on 16 vCPUs (AMD EPYC)."]}}